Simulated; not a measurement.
{"formula": "CaS2O7", "space_group": "P-1", "property": "large polarons", "method": {"name": "r²SCAN, by Fröhlich's model and Feynman's solution of it, from the band masses, the Born charges and the vibrations at Γ", "program": "dft", "known_error": "In our tests on six simple semiconductors and halides, the electrons' coupling lay within 20% of the value that follows from measurements in five (listed by Devreese, arXiv:cond-mat/0004497) and was half of it in CuCl (whose measured phonon we took from memory), and holes, edges of d or f bands and compounds of Pb, Bi or Po weren't tested."}, "notes": ["Masses are in electron masses, at the polar phonons' energy from each band edge, and α is the Fröhlich coupling. The model leaves out short-range forces, which can trap a carrier whatever its α.", "Here k is in the reciprocal vectors of the cell that is given.", "The remaining notes are on the crystal's structure and ground state.", "The gap in r²SCAN is typically 20 to 30% too narrow, by our tests."], "caution": "Some of these results are doubtful; see the notes after them.", "values": {"electron_frohlich_coupling": 3.41, "electron_polaron_binding_meV": 197, "electron_polaron_mass_m_e": 1.4, "hole_frohlich_coupling": null, "hole_polaron_binding_meV": null, "hole_polaron_mass_m_e": null, "mean_longitudinal_polar_phonon_meV": 55}, "structure": {"cell": {"a": 5.326, "b": 7.435, "c": 9.003, "alpha": 92.86, "beta": 96.16, "gamma": 107.71}, "sites": [["Ca", "1a", 0, 0, 0], ["Ca", "1h", 0.5, 0.5, 0.5], ["S", "2i", 0.0013, 0.3589, 0.7358], ["S", "2i", 0.3476, 0.7396, 0.8136], ["O", "2i", 0.0806, 0.7938, 0.1697], ["O", "2i", 0.1459, 0.8323, 0.8194], ["O", "2i", 0.1517, 0.3217, 0.6198], ["O", "2i", 0.2071, 0.5634, 0.3162], ["O", "2i", 0.2116, 0.5225, 0.8563], ["O", "2i", 0.4251, 0.7237, 0.6654], ["O", "2i", 0.4338, 0.194, 0.0669]], "relaxed_in": "r²SCAN", "starting_structure": "a guess, made by putting other elements into another crystal's structure, and relaxing or resizing it with learned potentials"}, "ground_state": {"method": "r²SCAN", "program": "dft", "energy_above_hull_meV_per_atom": 0, "magnetic_order": "none"}, "notes_on_the_results": {"notes": ["ε∞ is 2.10 and ε₀ is 4.38, and 1/ε∞ − 1/ε₀, as a mean over directions, is 0.246. The longitudinal polar modes that screen most lie between 23 and 167 meV. One mean stands for them only roughly.", "Electrons, at Γ: the conductivity mass is 0.66, and α uses ⟨√m⟩² = 0.67. Summed over the polar modes, α is 3.41, and with a mean phonon of 55 meV the length √(ħ/2mω) is 10.2 Å. The polaron is bound by 197 meV, and its mass is 1.4.", "Holes, at the zone-boundary point k = (0, 0.5, 0): the conductivity mass is 13, and α uses ⟨√m⟩² = 19. Summed over the polar modes, α is 18.25, and with a mean phonon of 56 meV the length √(ħ/2mω) is 1.9 Å. The polaron is bound by 2130 meV, and its mass is 43000. With the band's anisotropy, the coupling is taken to add to the polaron's mass as α = 20.94 would in a round band. By direction and band, the masses run from about 8.7 to 200 or more, so one mass stands for them only roughly. The polaron's binding and mass are unsure, since so strongly coupled a carrier may well trap itself and hop, which a large polaron's model doesn't describe. None of these numbers for the holes counts as a value, since in r²SCAN another valley at a point near k = (0, −0.26, 0.22), or a flat stretch of the band, lies within 0.05 eV of their edge, and the model leaves that out."]}, "run_times": {"this_property": ["r²SCAN DFPT Γ-point phonons, permittivity and Born charges with their ground state (20 atoms, 30 k-points, further k-points of its own for the field's response): 36 s on 16 vCPUs (AMD EPYC).", "r²SCAN single point with band energies, 5 runs (20 atoms, 30 k-points): from 6 s (bands at 14 k-points) to 15 s (bands at 189 k-points) on 16 vCPUs, summing to 54 s.", "Together these used 24 vCPU-minutes."]}}